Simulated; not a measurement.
{"step": "Al(CH3)3Cl* + Ir(CO)3* → Ir(CH3)(CO)3* + Al(CH3)2Cl*", "face": "IrAl(110)", "about": "Part of a network of reactions for the thermal atomic layer deposition of IrAl on itself. The slab was cut from the crystal at rev-vdW-DF2's lattice (a = 3.006 Å), and is 6.5 Å thick, with its lowest 50% of atoms held and Al and Ir outermost. In rev-vdW-DF2 it had the lowest surface energy, by only 1 to 3%, of 8 endings of 5 low-index faces that aren't polar, each in its smallest cell, at chemical potentials midway between those of the film's equilibria with its two neighbouring solids. In rev-vdW-DF2's tests of this slab with Cl, CO and an adatom, a finer k-mesh than the energies' moved an energy of adsorption by up to 0.04 eV (2.2%), a wider cell (where the site was the same) by 0.02 eV (1.0%), and more held layers by 0.08 eV (4.1%), where the percentages are of those energies' mean size.", "method": "Plane-wave PAW DFT in our DFT code. rev-vdW-DF2 made the structures and vibrations, from starts that learned potentials proposed, and r²SCAN+rVV10, optB88-vdW and RPBE are single points on those structures. optB88-vdW is close kin to rev-vdW-DF2, so their agreement shows little, and RPBE has no dispersion, so it binds large fragments too weakly. A star marks what is adsorbed. Each fragment is alone in its cell on a clean face, where a film that grows is crowded and rough. Energies are electronic, with no zero-point energy unless they say so. The slab is Al56Ir56, with its lowest 56 atoms held, in a cell of 1.79 nm² by 25 Å, with a dipole correction. Its k-mesh is 2×2 shifted for structures and 2×2 shifted for energies, which are extrapolated from a Gaussian smearing of 0.2 eV. Each energy had a search for lower electronic states. rev-vdW-DF2's also tested for a magnet, and the other methods have spin only where it found one. Wavenumbers are with the slab held still, so by the reduced mass the stretch of a bond to one of its atoms is too low, by up to about half where that atom is much the lighter. Reactants and products are each at their lowest found, and apart, from runs that aren't among those timed here. For a metal complex that any cycle doses, a whole silane, H2, O2, O3 and N2O, that is only among the forms in which it lands from the gas. Atoms count as bonded within 1.22 times the sum of their covalent radii plus 0.1 Å, and hollows of different stacking aren't told apart.", "search": "The learned potential PET-MAD began 36 scans and 80 guesses with the bonds half made, and refined the lowest. Another learned potential climbed from 32 copies of the lowest tops. DFT tried 4 of the lowest paths, and a lower one may exist. Moves between sites and conformers are taken to be faster than the step. One calculator jumped between all these structures, which is the likely cause of any warning on its trajectory's energy.", "known_errors": ["Against 15 barriers of small molecules on Ru, Rh, Ir and NiAl, derived from measurements (three are those of functionals that match molecular beams, one of them RPBE), the mean absolute error was 0.41 eV (46% of the mean size) in rev-vdW-DF2, 0.50 (55%) in r²SCAN+rVV10, 0.35 (39%) in optB88-vdW and 0.16 (18%) in RPBE. On average rev-vdW-DF2 put the 7 from the gas 0.56 eV (77%) too low, the 5 splittings on the surface 0.29 eV (31%) too low and the 3 recombinations 0.28 eV (22%) too high. In rev-vdW-DF2, 29 differences between them of over 0.2 eV (0.87 on average) were 58% off, and 86% had the right sign. So rev-vdW-DF2 missed our pass mark (0.2 eV and 25%, with differences under 50% off and 85% right in sign). RPBE met it. Trends between faces are barely tested. No measured case had a halogen, a precursor or a large ligand, or was on Mo or a silicide.", "In all 26 whole reactions that were checked against tabulated enthalpies (of metal halides, carbonyls and RuO₄), all four methods put the way from the gaseous precursor to the film too far uphill, by a mean 1.6 to 1.9 eV a molecule (47% to 57% of the mean size). Their spread doesn't show this error, and how it's shared among the steps is unknown.", "A random 162 steps were searched again on PET-MAD alone, about three times as hard and from another seed. In rev-vdW-DF2 its top was over 0.1 eV lower (about 14% of a typical barrier) in 24, and that much higher in 11. Only 10 of the lower ones were converged saddles that lead to the products, and those were at most 0.5 eV lower.", "As a test of the program alone, VASP made r²SCAN+rVV10 single points on the same structures for 1099 steps of smaller fragments without spin. Its barriers differed from our DFT code's by a mean 0.004 eV (0.6% of their mean size), and by at most 0.03."], "outcome": "On the lowest proposed path DFT couldn't converge this step's saddle, so the barrier is only an estimate, which may be too high or too low. The top is no stationary point: DFT relaxed it with its reacting coordinates held where PET-MAD's path was highest, and with springs on any other bond within the adsorbate that was about to part. Its distances from the slab were held too, as a first relaxation slid away from that point or was otherwise unsound. ", "reaction_energy_eV": {"rev-vdW-DF2": -0.86, "r²SCAN+rVV10": -0.93, "optB88-vdW": -0.85, "RPBE": -0.95, "range": "0.10 eV, 11% of their mean size (0.08 eV without RPBE)", "signs": "agree"}, "in_rev-vdW-DF2": {"apart": {"Al(CH3)3Cl*": "Al to 2 Al and 1 Ir; C to 1 Al and 1 Ir; Cl to 1 Ir", "Ir(CO)3*": "Ir to 2 Al and 2 Ir; C to 1 Ir (×2)", "Al(CH3)2Cl*": "Al to 2 Al and 2 Ir; C to 1 Ir; Cl to 1 Al", "Ir(CH3)(CO)3*": "Ir to 1 Al and 2 Ir; C to 1 Ir (×2)"}, "at_the_top": {"bonds_to_the_slab_Å": {"Al1–Ir(s)": [2.53, 2.55], "Al1–Al(s)": [2.87, 3.02], "C2–Ir(s)": [2.23], "C10–Al(s)": [2.25], "C10–Ir(s)": [2.41], "H12–Ir(s)": [1.83], "Ir15–Al(s)": [2.66], "Ir15–Ir(s)": [2.77, 2.97], "C16–Ir(s)": [1.94], "C16–Al(s)": [2.48], "O17–Al(s)": [2.14], "C20–Ir(s)": [1.99], "O21–Al(s)": [2.19]}, "own_bonds_Å": {"Al1–C2": 2.4, "Al1–C6": 1.97, "C10–H12": 1.22, "Al1–Cl14": 2.24, "Ir15–C16": 2.01, "C16–O17": 1.25, "Ir15–C18": 1.86, "C18–O19": 1.16, "Ir15–C20": 2.0, "C20–O21": 1.24}, "bader_charge_e": -1.21, "bader_charges_e": {"Al1": 2.19, "C2": -0.34, "C6": -0.7, "C10": -0.58, "Cl14": -0.81, "Ir15": 0.28, "C16": 0.57, "O17": -1.22, "C18": 0.94, "O19": -1.1, "C20": 0.57, "O21": -1.21}, "work_function_eV": {"clean": 5.18, "with_it": 5.32}, "d_band_centre_of_the_bonded_atoms_when_clean_eV": -1.7, "largest_move_of_a_slab_atom_Å": 0.32, "wavenumbers_cm-1": "32i 30 44 56 68 83 90 100 107 110 128 136 151 164 164 173 204 217 224 255 262 294 319 333 371 394 407 418 430 453 478 515 517 608 616 629 633 641 654 703 730 782 1179 1192 1235 1293 1386 1390 1394 1435 1448 1461 1526 1819 2013 2866 2900 2917 2984 2986 2987 3002 3078", "structure_Å": "Al1 0.00 0.00 1.93; C2 -1.73 -1.66 2.10; H3 -1.04 -2.42 2.49; H4 -1.82 -0.86 2.86; H5 -2.74 -2.10 2.10; C6 1.20 -0.80 3.27; H7 2.09 -0.18 3.42; H8 1.56 -1.80 2.96; H9 0.70 -0.90 4.25; C10 2.33 2.86 1.86; H11 1.86 2.00 2.32; H12 3.44 2.37 1.69; H13 2.68 3.57 2.62; Cl14 -1.18 1.64 2.89; Ir15 0.32 4.50 2.14; C16 1.86 5.68 1.62; O17 3.03 5.67 2.05; C18 0.39 4.67 4.00; O19 0.44 4.83 5.14; C20 -1.59 4.91 1.72; O21 -2.67 5.23 2.23; Al(s) 1.24 -1.89 -0.08; Al(s) -1.30 1.69 0.02; Ir(s) 1.12 0.68 -0.25; Ir(s) -1.32 -1.00 0.01; Al(s) 1.20 3.26 -0.04; Ir(s) 3.62 2.45 -0.14; Ir(s) 1.22 6.16 -0.15; Ir(s) -1.24 4.28 -0.13; Al(s) 3.78 5.23 0.10; Al(s) -3.73 5.17 0.32"}}, "notes": ["Whatever has over nine atoms other than H is in a wider cell than the rest. Each energy is taken against its own cell's clean slab."], "run_times": ["a search for a fragment's poses with the learned potential PET-MAD (126 atoms): 794 s on 16 vCPUs (AMD EPYC).", "a search for a step's saddles with the learned potential PET-MAD (133 atoms): 3,703 s on 16 vCPUs (Intel Xeon).", "rev-vdW-DF2 search for a saddle and its ends in our DFT code, with the learned potential PET-MAD choosing the steps (133 atoms): 3,336 s on 16 vCPUs (AMD EPYC).", "rev-vdW-DF2 relaxation of a slab in our DFT code (112 atoms): 81 s on 16 vCPUs (AMD EPYC).", "rev-vdW-DF2 single point on a slab in our DFT code, with a search for lower electronic states, 3 runs (112 to 133 atoms): 57 to 543 s each on 16 vCPUs (AMD EPYC).", "r²SCAN+rVV10 single point on a slab in our DFT code, with a search for lower electronic states, 2 runs (112 to 133 atoms): 245 to 336 s each on 16 vCPUs (AMD EPYC).", "optB88-vdW single point on a slab in our DFT code, with a search for lower electronic states, 2 runs (112 to 133 atoms): 72 to 75 s each on 16 vCPUs (AMD EPYC).", "RPBE single point on a slab in our DFT code, with a search for lower electronic states, 2 runs (112 to 133 atoms): 43 to 50 s each on 16 vCPUs (AMD EPYC).", "searches for saddles and their ends with a learned potential, and not DFT (133 atoms): 48 s on one shared H100.", "rev-vdW-DF2 relaxation of a held top in our DFT code, with the learned potential PET-MAD choosing the steps (133 atoms): 226 s on 16 vCPUs (AMD EPYC).", "rev-vdW-DF2 force constants of an adsorbate by finite differences in our DFT code, 4 runs (133 atoms): 794 to 1,599 s each on 16 vCPUs (AMD EPYC, Intel Xeon)."]}